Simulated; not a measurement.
{"formula": "Y2FeIrSi2", "space_group": "P-4m2", "property": "relaxed structure and formation energy", "method": {"name": "r²SCAN", "program": "dft", "known_error": "On magnetic metals in our tests, it missed measured formation enthalpies by 0.08 eV per atom and volumes by 2% on average. Its competing phases and elements may have used any of our builds. Put on one zero, their energies agreed within 0.13 meV per atom in nine of ten, but about one magnetic run in fifty ended in another state."}, "notes": ["A learned potential took the relaxation's first steps, and DFT finished it. No distortion of lower symmetry was looked for, except any that an order of spins or orbitals brings, so the crystal may be unstable against one.", "The values with spin–orbit coupling rest on a further run, with no atom moved and the spins started along c. All the others leave it out.", "The hull is built from a list of measured and predicted phases of these elements, in the same method. Most of those were relaxed by a learned potential and then loosely by DFT, which in a few left the potential's cell as it was.", "In our tests the cohesive energies of 22 transition metals missed by 0.4 eV per atom on average, and a compound carries its elements' errors in proportion.", "The states at the Fermi level are averaged over about 0.1 eV.", "The formation energy is relative to hcp Y (ferromagnetic in r²SCAN, unlike the real metal; the moments lower that metal by about 40 meV per Y atom), ferromagnetic bcc Fe, fcc Ir and diamond Si.", "Our list of phases has no other structure of this formula, so none was compared.", "r²SCAN puts the magnetic metals Cr, Fe and Co too low in energy beside many of their compounds, so one that has been made can seem unstable, most of all where that element is among its competing phases. In our tests, the formation energies of CoSb, Co₂P, Zr₂Co, HfCo₂, FeGe, FeSi and Cr₃Si lay about 0.1 to 0.2 eV per atom above measured ones, but those of Pt's alloys with Cr or Fe (CrPt₃, FePt, FePt₃ and Fe₃Pt) lay about as far below.", "r²SCAN can give a metal moments that are too large, or that the real one lacks, and can choose the wrong order."], "caution": "Some of these results are doubtful; see the notes after them.", "structure": {"cell": {"a": 4.069, "c": 6.66}, "sites": [["Y", "2g", 0, 0.5, 0.3233], ["Fe", "1a", 0, 0, 0], ["Ir", "1b", 0.5, 0.5, 0], ["Si", "2g", 0, 0.5, 0.8096]], "relaxed_in": "r²SCAN", "before_relaxation": {"source": "a calculated one, made by putting other elements into a structure from the Materials Project or the Crystallography Open Database and relaxing it with the learned potential PET-OMat", "space_group": "P-4m2", "cell": {"a": 4.053, "c": 6.757}, "sites": [["Y", "2g", 0, 0.5, 0.3237], ["Fe", "1a", 0, 0, 0], ["Ir", "1b", 0.5, 0.5, 0], ["Si", "2g", 0, 0.5, 0.8074]]}}, "values": {"formation_energy_eV_per_atom": -0.796, "energy_above_hull_meV_per_atom": 76, "cohesive_energy_eV_per_atom": 5.69, "band_gap_eV": 0.0, "states_at_fermi_level_per_eV_per_atom": 0.43, "unenhanced_sommerfeld_coefficient_mJ_per_K2_per_mol_of_atoms": 1.02, "density_g_per_cm3": 7.26, "volume_Å3_per_atom": 18.38, "magnetic_order": "ferrimagnetic", "kind_of_order_is_decided_in_this_method": false, "net_moment_μB_per_formula_unit": 0.09, "formation_energy_with_spin_orbit_eV_per_atom": -0.792, "band_gap_with_spin_orbit_eV": 0.0, "states_at_fermi_level_with_spin_orbit_per_eV_per_atom": 0.44, "dimensions_of_bonding": 3, "is_polar": false, "nearest_neighbours_Å": {"Fe–Si": 2.4, "Ir–Si": 2.4, "Y–Fe": 2.96}, "neighbours": {"Y": "2 Fe at 2.96 Å, 2 Ir at 2.96 Å, 6 Si (4 at 3.01, 1 at 3.24 and 1 at 3.42 Å) and 4 Y at 3.72 Å", "Fe": "4 Si at 2.40 Å, 4 Ir at 2.88 Å and 4 Y at 2.96 Å", "Ir": "4 Si at 2.40 Å, 4 Fe at 2.88 Å and 4 Y at 2.96 Å", "Si": "2 Fe at 2.40 Å, 2 Ir at 2.40 Å and 5 Y (4 at 3.01 and 1 at 3.24 Å) [1 more Y at 3.42 Å]"}, "shortest_distances_of_other_pairs_Å": {"Si–Si": 3.84}, "lowest_mixture_of_other_formulas": [{"formula": "Y3Ir2Si2", "space_group": "Cmcm", "share_of_atoms": 0.389, "formation_energy_eV_per_atom": -1.074, "structure_is_by_analogy": true}, {"formula": "YFe3Si2", "space_group": "P6_3/mmc", "share_of_atoms": 0.333, "formation_energy_eV_per_atom": -0.491, "structure_is_from": "Alexandria"}, {"formula": "Y3IrSi3", "space_group": "C2/m", "share_of_atoms": 0.194, "formation_energy_eV_per_atom": -1.004, "structure_is_by_analogy": true}, {"formula": "YIrSi", "space_group": "Pnma", "share_of_atoms": 0.083, "formation_energy_eV_per_atom": -1.143, "structure_is_from": "the Materials Project"}], "energy_above_that_mixture_meV_per_atom": 76}, "notes_on_the_results": {"notes": ["Another order lies about as low in the rougher runs, and the net moment is small, so the kind of order isn't decided."]}, "run_times": {"relaxation_and_ground_state": ["r²SCAN single point, 22 runs: from 9 s (6 atoms, 384 k-points, light settings) to 2.9 min (12 atoms, 400 k-points, spin-polarised) on 4 vCPUs, summing to 17 min.", "r²SCAN single point, 3 runs (12 atoms, spin-polarised, light settings): from 14 s to 22 s (both of those: 192 k-points) on 16 vCPUs, summing to 55 s.", "r²SCAN relaxation, 5 runs (spin-polarised): from 36 s (6 atoms, 384 k-points, 3 steps) to 2.8 min (12 atoms, 400 k-points, 5 steps) on 4 vCPUs, summing to 6.4 min.", "r²SCAN relaxation, 2 runs (12 atoms, 168 k-points, spin-polarised): 6 s (5 steps) and 7 s (8 steps) on one H100 GPU.", "r²SCAN single point (12 atoms, 192 k-points, spin-polarised, light settings): 4.0 min on 4 vCPUs (Intel Xeon 6975P-C).", "r²SCAN single point with band energies (12 atoms, 400 k-points, bands at 198 k-points, spin-polarised): 51 s on 16 vCPUs (AMD EPYC).", "r²SCAN single point with density of states (12 atoms, 108 k-points, 864-point k-mesh for the density of states, spin-polarised): 96 s on 4 vCPUs (Intel Xeon 6975P-C).", "r²SCAN+SOC single point with density of states (12 atoms, 108 k-points, 864-point k-mesh for the density of states): 58 s on 16 vCPUs (AMD EPYC).", "Together these used 2.7 vCPU-hours and 13 s of an H100."]}}